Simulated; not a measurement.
{"formula": "BaPd2Bi2", "space_group": "I4/mmm", "property": "Bader charges", "method": {"name": "r²SCAN+rVV10, with Bader's analysis of the density", "program": "our DFT code", "known_error": "In our tests on over 100 crystals, our DFT code's and VASP's mean charges of an element differed by 0.01 e in the median, and by about 0.3 e at most, in perchlorates, where our DFT code's match a calculation with all the electrons."}, "notes": ["A Bader charge is not an oxidation state: in a salt it's usually smaller, and in an alloy it also counts how the atoms share the space.", "Our own script averages the atoms' charges, and gives any maximum of the density on a bond between two like atoms of a non-metal or metalloid to those atoms.", "Electrons between the atoms, as in an electride, count as an atom's unless the density has a maximum there.", "The values leave out spin–orbit coupling."], "caution": "The crystal's structure or ground state is in some doubt; see the notes after the results.", "structure": {"cell": {"a": 4.853, "c": 11.356}, "sites": [["Ba", "2a", 0, 0, 0], ["Pd", "4d", 0, 0.5, 0.25], ["Bi", "4e", 0, 0, 0.3622]], "relaxed_in": "r²SCAN+rVV10", "starting_structure": "a calculated one from the Alexandria database"}, "values": {"mean_charges_e": {"Ba": 1.3, "Pd": -0.55, "Bi": -0.1}, "mean_basin_volumes_Å3": {"Ba": 28.1, "Pd": 23.2, "Bi": 29.6}}, "ground_state": {"method": "r²SCAN+rVV10", "program": "our DFT code", "energy_above_hull_meV_per_atom": 40, "magnetic_order": "none"}, "notes_on_the_results": {"notes": ["The remaining notes are on the crystal's structure and ground state.", "The crystal lies 40 meV per atom above another structure of this formula, one from the Materials Project in space group P2_1/m."]}, "run_times": {"this_property": ["Our DFT code, r²SCAN+rVV10 single point with Bader charges (5 atoms, 600 k-points): 27 s on 4 vCPUs (Intel Xeon)."]}}